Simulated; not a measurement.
{"formula": "SrLaAgSe2S", "space_group": "Cmcm", "property": "self-trapping of a carrier as a small polaron", "of": {"carrier": "hole"}, "method": {"name": "r²SCAN+rVV10 supercell at one k-point, searched from several distortions in PBEsol, with the carrier's self-interaction avoided by taking its energy from an orbital of the distorted, neutral cell and its forces from a run with a twentieth of it, and corrected for the cell's size", "program": "VASP 6.6.1, with our DFT code for the permittivities, and pydefect 0.10.1 for the correction", "known_error": "In 34 cases in oxides and halides, of which only three were free holes, it agreed with measurement on whether a carrier traps itself."}, "notes": ["A starting distortion around a single atom was calculated for Se, Ag and S, and for no other element.", "Only a few of the crystal's bonds and sites were distorted, so a trap elsewhere isn't ruled out.", "The remaining notes are on the crystal's structure and ground state.", "r²SCAN+rVV10 puts Cu's and Ag's filled d levels too high, so such a compound's gap is typically 0.6 to 1.1 eV too narrow, and can close."], "caution": "Some of these results are doubtful; see the notes after them.", "structure": {"cell": {"a": 4.251, "b": 13.63, "c": 10.77}, "sites": [["Ag", "4c", 0, 0.4772, 0.25], ["Sr", "4c", 0, 0.7426, 0.25], ["La", "4a", 0, 0, 0], ["Se", "8f", 0, 0.352, 0.065], ["S", "4c", 0, 0.0852, 0.25]], "relaxed_in": "r²SCAN+rVV10", "starting_structure": "a calculated one from the Open Quantum Materials Database"}, "values": {"trapping_energy_eV": 0.0}, "ground_state": {"method": "r²SCAN+rVV10", "program": "our DFT code", "energy_above_hull_meV_per_atom": 26, "magnetic_order": "none"}, "notes_on_the_results": {"notes": ["The supercell has 60 atoms, and its images lie 10.8 Å apart. In that cell, at one mean-value k-point, away from Γ, VASP relaxed five starting distortions with PBEsol, and then with r²SCAN+rVV10 the lowest that stayed localised and the likeliest that didn't. In r²SCAN+rVV10, at that k-point, the undistorted cell's highest filled orbital is 50% on Se, 27% on Ag, 14% on S and 9% on La, counting only what lies within spheres about the atoms.", "No self-trapped hole was found. Held on a pair of Se that were 3.99 Å apart, it costs 0.03 eV more than a free hole at the valence-band top, and is on the verge of spreading out. So the trapping energy is given as 0, though that cost is within this method's error. A large polaron, wider than the cell, isn't ruled out."]}, "run_times": {"this_property": ["Our DFT code, r²SCAN single point, 2 runs (12 atoms): 12 s (48 k-points) and 20 s (144 k-points) on 4 vCPUs (AMD EPYC).", "Our DFT code, r²SCAN single point with band energies, 2 runs (12 atoms, 48 k-points): 16 s (bands at 16 k-points) and 19 s (bands at 52 k-points) on 4 vCPUs (AMD EPYC).", "Our DFT code, r²SCAN DFPT Γ-point phonons, permittivity and Born charges with their ground state (12 atoms, 81 k-points, further k-points of its own for the field's response): 72 s on 16 vCPUs (AMD EPYC).", "pydefect, finite-size charge corrections, 6 runs: 2 to 4 s each on 4 vCPUs (AMD EPYC), summing to 18 s."]}}